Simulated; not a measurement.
{"formula": "LaGaTeO6", "space_group": "P-31c", "property": "dielectric response", "method": {"name": "r²SCAN perturbation theory, at 0 K", "program": "dft", "known_error": "In our tests against measurements, in r²SCAN, electronic permittivities of main-group and closed-shell compounds were typically 4% too high (65 crystals), and static ones under 20 were 4% off (85, mostly measured at room temperature)."}, "notes": ["The indices and the reflectance, at normal incidence, hold well below the gap and above the vibrations, and the polarisability is by Clausius and Mossotti's relation. A single permittivity is a mean over directions, and the single index and the reflectance follow from the mean electronic permittivity. The principal indices are listed lowest first, and the birefringence is their spread.", "Tensors have x along a and y in the plane of a and b, and a Born tensor is that of the atom at its site's listed position, with a row for each direction of the field.", "The listed frequencies are harmonic, at Γ and transverse, with each degenerate set given once. Stability away from Γ wasn't calculated.", "The values leave out spin–orbit coupling.", "The remaining notes are on the crystal's structure and ground state.", "The gap in r²SCAN is typically 20 to 30% too narrow, by our tests."], "values": {"static_permittivity": 14.4, "electronic_permittivity": 3.66, "ionic_permittivity": 10.7, "refractive_index": 1.91, "principal_refractive_indices": [1.885, 1.927, 1.927], "birefringence": 0.042, "reflectance_below_the_gap": 0.098, "electronic_polarisability_Å3_per_formula_unit": 13.5, "static_permittivity_tensor": [[15.0, 0, 0], [0, 15.0, 0], [0, 0, 13.2]], "electronic_permittivity_tensor": [[3.71, 0, 0], [0, 3.71, 0], [0, 0, 3.55]], "born_charges_e": [{"site": "La", "mean": 4.44, "tensor": [[4.09, -0.24, 0], [0.24, 4.09, 0], [0, 0, 5.15]]}, {"site": "Ga", "mean": 3.14, "tensor": [[3.54, 0, 0], [0, 3.54, 0], [0, 0, 2.34]]}, {"site": "Te", "mean": 5.01, "tensor": [[5.31, 0, 0], [0, 5.31, 0], [0, 0, 4.43]]}, {"site": "O", "mean": -2.1, "tensor": [[-2.07, -0.13, 0.22], [-0.16, -2.25, -0.73], [0.25, -0.76, -1.99]]}], "infrared_active_frequencies_cm-1": [93, 118, 135, 165, 199, 285, 289, 320, 397, 474, 496, 569, 629, 663], "permittivity_that_each_adds": [0.11, 3.8, 2.1, 0.01, 0.0, 1.44, 0.26, 0.0, 0.97, 0.6, 1.0, 0.04, 0.24, 0.15], "other_optical_frequencies_cm-1": [83, 127, 161, 188, 224, 295, 311, 314, 327, 338, 410, 505, 539, 585, 601, 604, 674, 717, 718, 739], "highest_polar_longitudinal_frequency_cm-1": 739}, "structure": {"cell": {"a": 5.154, "c": 10.475}, "sites": [["La", "2b", 0, 0, 0], ["Ga", "2c", "1/3", "2/3", 0.25], ["Te", "2d", "2/3", "1/3", 0.25], ["O", "12i", 0.0083, 0.3773, 0.646]], "relaxed_in": "r²SCAN", "starting_structure": "a calculated one from the Alexandria database"}, "ground_state": {"method": "r²SCAN", "program": "dft", "energy_above_hull_meV_per_atom": 0, "magnetic_order": "none"}, "notes_on_the_results": {"notes": ["Of the 10.7 that the ions add to the mean permittivity, 3.80 comes from the vibration at 118 cm⁻¹ (kinetic energy 66% La, 15% O and 13% Te), 2.10 from that at 135 cm⁻¹ (55% La, 34% O and 10% Te) and 1.44 from that at 285 cm⁻¹ (54% O and 46% Ga). The lowest vibration that adds 0.1 or more is at 93 cm⁻¹ (98% La), and adds 0.11. The polar vibrations' mean frequency, weighted by what each adds and taken over inverse squares, is 157 cm⁻¹.", "The lowest optical vibration's kinetic energy is 43% Te, 33% O and 24% Ga, and the highest one's 82% O and 15% Te.", "The structure's symmetry forbids piezoelectricity."]}, "run_times": {"this_property": ["r²SCAN DFPT Γ-point phonons, permittivity and Born charges with their ground state (18 atoms, 48 k-points, further k-points of its own for the field's response): 35 s on 16 vCPUs (Intel Xeon)."]}}